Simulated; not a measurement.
{"formula": "KYC8O8", "space_group": "P4/mcc", "property": "band gap under pressure", "method": {"name": "r²SCAN, from cells of slightly less and more volume with the shape and atoms relaxed, at 0 K", "program": "dft", "known_error": "In our tests of r²SCAN on nine mostly stiff crystals without moments, the gap's dE/d ln V was on average 1.0 eV from the measured one and its dE/dP 7 meV per GPa, though a soft crystal's error per GPa can be many times that."}, "notes": ["The remaining notes are on the crystal's structure and ground state.", "The gap in r²SCAN is typically 20 to 30% too narrow, by our tests."], "values": {"gap_slope_with_pressure_meV_per_GPa": 27.7, "gap_slope_with_log_volume_eV": -1.21, "least_direct_gap_slope_with_log_volume_eV": -1.77, "hydrostatic_bulk_modulus_GPa": 43.6}, "structure": {"cell": {"a": 6.187, "c": 11.616}, "sites": [["K", "2a", 0, 0, 0.25], ["Y", "2c", 0.5, 0.5, 0.25], ["C", "16n", 0.098, 0.4341, 0.0631], ["O", "16n", 0.2148, 0.352, 0.1395]], "relaxed_in": "r²SCAN", "starting_structure": "a measured one from the Crystallography Open Database"}, "ground_state": {"method": "r²SCAN", "program": "dft", "energy_above_hull_meV_per_atom": 336, "band_gap_eV": 2.59, "magnetic_order": "none"}, "notes_on_the_results": {"notes": ["With 2% less and more volume (steps of 0.02 in ln V), and the shape and atoms relaxed, the pressure changes by +0.92 and −0.83 GPa, which is a bulk modulus of 43.6 GPa. Each 1% of volume changes a by 0.49% and c by 0.02%.", "The r²SCAN gap changes by +26 meV when squeezed and by −22 meV when stretched, so dE/d ln V is −1.21 eV and dE/dP is 27.7 meV per GPa.", "The least direct gap changes by +38 meV when squeezed and by −33 meV when stretched, so its dE/d ln V is −1.77 eV and its dE/dP is 40.7 meV per GPa."]}, "run_times": {"this_property": ["r²SCAN relaxation in a fixed cell, 3 runs (36 atoms, 100 k-points): from 23 s (1 step) to 66 s (5 steps) on 4 vCPUs, summing to 2.1 min.", "r²SCAN relaxation in a fixed cell, 2 runs (36 atoms, 100 k-points, 2 steps): 10 to 28 s each on 16 vCPUs (Intel Xeon).", "r²SCAN single point with band energies, 3 runs (36 atoms, bands at 46 k-points): from 20 s to 26 s (both of those: 32 k-points) on 16 vCPUs (Intel Xeon), summing to 67 s.", "Together these used 36 vCPU-minutes."]}}